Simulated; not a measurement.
{"formula": "HgNiGe2O6", "space_group": "C2/c", "property": "band gap", "method": {"name": "HSE06, without phonons or spin–orbit coupling, but for the values that name the coupling", "program": "dft", "known_error": "In our tests on 44 magnetic insulators of 3d metals, HSE06 missed the measured gap, mostly an edge of absorption, by 0.7 eV on average, and was usually too wide."}, "notes": ["HSE06's band edges were sought on its k-mesh, at points where the ground state's bands lie at or near their edges, and where its own levels pointed to a narrower gap. So a place that symmetry doesn't fix is usually taken from those bands, and is only rough.", "Excitations within a partly filled d shell can absorb light far below this gap.", "That is with the moments along c, and is only an estimate, since a magnet's band edges may be other states in the two methods.", "Coordinates of k are in the reciprocal axes of the conventional cell.", "The remaining notes are on the crystal's structure and ground state.", "r²SCAN+U can choose the wrong magnetic order, or give one to a crystal that really has none."], "values": {"band_gap_eV": 2.87, "gap_type": "indirect", "valence_top_at": "near k = (0.3, 0.01, −0.3)", "conduction_bottom_at": "Γ", "least_direct_gap_eV": 2.91, "least_direct_gap_at": "Γ", "band_gap_with_spin_orbit_eV": 2.85, "sizes_of_the_largest_moments_within_atomic_spheres_μB": {"Ni": 1.73}}, "structure": {"cell": {"a": 10.143, "b": 9.274, "c": 5.479, "beta": 108.16}, "sites": [["Hg", "4e", 0, 0.2178, 0.25], ["Ni", "4e", 0, 0.5888, 0.25], ["Ge", "8f", 0.2065, 0.0889, 0.7672], ["O", "8f", 0.1139, 0.425, 0.1263], ["O", "8f", 0.1278, 0.2527, 0.647], ["O", "8f", 0.1383, 0.0373, 0.0143]], "relaxed_in": "r²SCAN+U (U = 2.4 eV on Ni)", "starting_structure": "a calculated one from the Alexandria database"}, "ground_state": {"method": "r²SCAN+U", "program": "dft", "energy_above_hull_meV_per_atom": 30, "band_gap_eV": 1.86, "band_gap_with_spin_orbit_eV": 1.84, "magnetic_order": "antiferromagnetic"}, "notes_on_the_results": {"notes": ["The gap with spin–orbit coupling is HSE06's, less the 0.02 eV that the coupling takes from the gap in r²SCAN+U on this structure."]}, "run_times": {"this_property": ["HSE06 single point with band energies (20 atoms, 36 k-points, bands at 5 k-points, spin-polarised): 2.0 min on 16 vCPUs (Intel Xeon)."]}}